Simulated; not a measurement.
{"material": "amorphous Ta₇₄Zr₂₁Si₅ oxide", "nominal_atomic_percent": {"O": 70.33, "Si": 1.48, "Ta": 21.96, "Zr": 6.23}, "how_its_cells_were_made": "The learned potential PET-MAD-S 1.6 cooled 6 melts of about 100 atoms (starting temperature 3900 to 4400 K) at 85 to 98 K/ps, with its pressure corrected to DFT's, to 45% of their starting temperature, and then to 300 K in a few ps. VASP, in r²SCAN+rVV10 without spin, then relaxed each glass's atoms and volume at 0 K. Springs kept the hot anions from pairing. So fast a quench leaves more disorder than a real glass has, and the composition may really crystallise or unmix.", "cell": "Number 5 of 6. One cell's values scatter about the glass's.", "atoms_in_the_cell": {"O": 71, "Si": 2, "Ta": 22, "Zr": 6}, "structure": {"method": "A learned potential's quench, last relaxed in r²SCAN+rVV10 by our DFT code.", "cubic_cell_side_angstrom": 11.057, "positions_angstrom": {"O": [[9.11, 7.02, 5.63], [0.24, 1.53, 1.58], [8.48, 6.6, 8.22], [1.01, 2.54, 6.74], [6.83, 3.72, 1.58], [9.33, 2.98, 2.14], [9.34, 1.36, 8.08], [8.31, 5.86, 3.18], [5.55, 3.42, 6.94], [3.33, 7.96, 6.69], [9.63, 3.52, 6.59], [8.93, 9.44, 6.91], [6.2, 11.01, 6.78], [5.01, 1.12, 2.0], [9.71, 10.81, 2.2], [0.1, 1.76, 4.1], [6.8, 6.3, 0.89], [2.51, 10.81, 6.13], [1.86, 1.34, 8.91], [4.47, 1.81, 5.3], [7.71, 9.34, 1.21], [7.08, 0.27, 3.67], [0.03, 10.47, 4.97], [5.06, 9.92, 4.69], [6.24, 7.79, 3.28], [6.81, 5.26, 5.29], [4.83, 9.45, 2.12], [0.17, 4.28, 4.42], [8.71, 0.79, 5.58], [3.69, 7.82, 3.92], [10.75, 4.98, 1.85], [4.54, 5.94, 5.72], [4.05, 0.24, 7.98], [6.55, 8.06, 5.91], [3.49, 4.07, 4.52], [0.64, 8.27, 7.19], [1.91, 3.28, 2.16], [4.28, 7.22, 0.25], [2.9, 1.38, 0.46], [6.9, 7.88, 10.02], [0.16, 8.81, 2.59], [2.61, 9.5, 0.55], [8.45, 8.83, 4.0], [5.14, 10.16, 10.7], [0.12, 10.82, 7.71], [9.93, 8.64, 9.09], [1.76, 6.19, 5.34], [2.42, 9.36, 9.11], [5.82, 6.1, 8.17], [7.58, 10.49, 9.09], [8.73, 5.29, 10.53], [9.41, 2.6, 10.45], [11.01, 3.88, 8.72], [5.9, 1.61, 9.29], [4.01, 3.75, 0.76], [9.96, 11.04, 10.48], [5.84, 4.72, 10.23], [5.27, 8.92, 8.19], [4.86, 5.44, 2.89], [7.71, 1.18, 1.09], [2.55, 10.96, 2.85], [2.73, 6.74, 8.92], [2.07, 6.07, 2.6], [1.98, 4.74, 7.39], [6.36, 3.01, 3.97], [7.55, 3.91, 8.59], [3.72, 3.4, 8.88], [10.93, 6.0, 7.2], [1.68, 3.54, 10.59], [1.2, 7.18, 0.01], [9.51, 7.26, 1.44]], "Si": [[2.61, 2.96, 0.73], [4.95, 8.73, 3.58]], "Ta": [[0.26, 4.3, 6.3], [6.64, 1.67, 2.6], [2.03, 10.75, 7.98], [9.16, 8.96, 2.3], [5.61, 3.36, 8.81], [2.77, 7.92, 10.43], [5.28, 3.97, 5.18], [3.6, 10.9, 1.33], [5.7, 10.63, 8.96], [9.27, 3.14, 8.6], [9.77, 7.65, 7.33], [5.44, 4.9, 1.21], [9.56, 1.3, 0.76], [3.19, 5.95, 4.08], [9.45, 10.39, 8.77], [0.13, 3.23, 2.79], [7.27, 6.12, 9.62], [1.87, 6.84, 7.18], [1.83, 3.23, 8.7], [7.56, 6.78, 4.58], [5.17, 7.38, 7.0], [4.41, 0.18, 5.98]], "Zr": [[0.53, 10.92, 3.17], [0.47, 6.93, 1.8], [7.59, 10.29, 5.42], [8.71, 4.98, 1.44], [6.08, 8.31, 0.76], [10.57, 1.04, 6.01]]}}, "density": {"method": "The volume that VASP's r²SCAN+rVV10 gave after the learned potential's quench.", "known_error": "It was 4% from the measured density (root mean square) in 45 oxide glasses and dense films.", "g_per_cm3": 7.03}, "thermal_conductivity": {"method": "Calculated by the harmonic theory of Allen and Feldman, in r²SCAN+rVV10 without spin, by our plane-wave PAW DFT code. That relaxed the cell's atoms again at its volume, to 0.003 eV/Å, and found its force constants by perturbation theory, at 500 eV and Γ. They were interpolated to 4×4×4 wavevectors, with the long-ranged forces of the Born charges. A mode's diffusivity sums its couplings to the others by the heat flux, and we gave that sum's delta function a Gaussian's standard deviation of 1.1 meV, which is four spacings of the lower half of the modes. The modes have Bose–Einstein statistics, and the structure is frozen at every temperature. Anharmonicity, the long free paths of sound waves, any electrons' heat and a film's interfaces are left out.", "known_error": "It usually reads low, and it failed its check on films. For about 55 bulk oxide glasses at room temperature, it gave a median 0.8 of the measured value, and 0.65 to 1.1 for eight in ten. About a quarter of those were measured as diffusivities, which we multiplied by our own heat capacities. For 19 oxide and nitride films the median was 0.8 too, but that range was 0.5 to 1.6, and it predicted the changes between one laboratory's films no better than assuming none. In–Zn and In–Ga–Zn oxides read 0.45 to 0.75, and no oxide of Hf or Zr could be checked. Other temperatures are nearly unchecked, and the cold values can be much lower still, as Si₃N₄'s was at 100 K.", "at_300_k_w_per_m_k": 0.704, "along_x_y_and_z_at_300_k_w_per_m_k": [0.687, 0.717, 0.707], "by_temperature_w_per_m_k": {"100 K": 0.376, "150 K": 0.501, "200 K": 0.59, "250 K": 0.655, "300 K": 0.704, "400 K": 0.768, "500 K": 0.807, "600 K": 0.831}}, "dielectric_response": {"method": "Perturbation theory in r²SCAN+rVV10 by our DFT code, on a shifted 2×2×2 mesh, with the ions' part from the harmonic modes at Γ. One soft mode can dominate that part in a cell.", "known_error": "These weren't themselves checked against measurements. In 356 oxide cells both constants were a median 2% above those of a method in VASP, whose static constant erred by about 25% against measured oxides. That one was 1.6 to 1.8 times too high for five of nine films with much La or Zr, and only 0.4 to 0.6 of the four highest measured constants, those of Nb₂O₅, SrTa₂O₆, LaLuO₃ and a bismuth borate.", "electronic_dielectric_constant": 4.28, "static_dielectric_constant": 19.7, "mean_born_charges_e": {"O": -2.48, "Si": 4.11, "Ta": 6.19, "Zr": 5.29}}, "run_times": ["r²SCAN+rVV10 relaxation, perturbation theory with a field and Allen–Feldman sums in our DFT code (101 atoms): 591 s on 16 vCPUs (AMD EPYC)."]}